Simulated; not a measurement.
{"formula": "Hf2ON2", "space_group": "P1", "property": "Bader charges", "method": {"name": "r²SCAN, with Bader's analysis of the density", "program": "our DFT code", "known_error": "In our tests on over 100 crystals, our DFT code's and VASP's mean charges of an element differed by 0.01 e in the median, and by about 0.3 e at most, in perchlorates, where our DFT code's match a calculation with all the electrons."}, "notes": ["Sites are numbered by element in the order of the structure's list, and are given only where an element's atoms differ by 0.05 e or more.", "A Bader charge is not an oxidation state: in a salt it's usually smaller, and in an alloy it also counts how the atoms share the space.", "Our own script averages the atoms' charges, and gives any maximum of the density on a bond between two like atoms of a non-metal or metalloid to those atoms.", "The values leave out spin–orbit coupling.", "The remaining notes are on the crystal's structure and ground state.", "The gap in r²SCAN is typically 20 to 30% too narrow, by our tests."], "values": {"mean_charges_e": {"Hf": 2.51, "O": -1.42, "N": -1.8}, "charges_of_unlike_sites_e": {"Hf1": 2.51, "Hf2": 2.51, "Hf3": 2.47, "Hf4": 2.46, "Hf5": 2.57, "Hf6": 2.49, "Hf7": 2.54, "Hf8": 2.49, "Hf9": 2.49, "Hf10": 2.52, "Hf11": 2.54, "Hf12": 2.53, "Hf13": 2.54, "Hf14": 2.46, "Hf15": 2.48, "Hf16": 2.56}, "mean_basin_volumes_Å3": {"Hf": 10.7, "O": 13.2, "N": 14.4}}, "structure": {"cell": {"a": 8.693, "b": 8.703, "c": 8.711, "alpha": 109.41, "beta": 109.48, "gamma": 109.4}, "sites": [["Hf", "1a", 0, 0, 0], ["Hf", "1a", 0.0041, 0.4779, 0.4836], ["Hf", "1a", 0.0356, 0.2459, 0.776], ["Hf", "1a", 0.2165, 0.453, 0.2399], ["Hf", "1a", 0.2462, 0.6942, 0.9542], ["Hf", "1a", 0.2524, 0.2067, 0.4536], ["Hf", "1a", 0.2951, 0.0305, 0.7478], ["Hf", "1a", 0.4741, 0.7377, 0.6999], ["Hf", "1a", 0.4897, 0.4702, 0.9807], ["Hf", "1a", 0.5128, 0.9926, 0.5034], ["Hf", "1a", 0.534, 0.238, 0.2771], ["Hf", "1a", 0.7265, 0.9631, 0.2468], ["Hf", "1a", 0.7457, 0.7738, 0.5276], ["Hf", "1a", 0.7542, 0.2757, 0.0286], ["Hf", "1a", 0.7777, 0.5151, 0.7393], ["Hf", "1a", 0.9594, 0.7292, 0.2002], ["O", "1a", 0.0379, 0.9679, 0.7528], ["O", "1a", 0.059, 0.7664, 0.0136], ["O", "1a", 0.2295, 0.7636, 0.7345], ["O", "1a", 0.2308, 0.9407, 0.4548], ["O", "1a", 0.4503, 0.9522, 0.2138], ["O", "1a", 0.5137, 0.7352, 0.9625], ["O", "1a", 0.739, 0.7102, 0.2642], ["O", "1a", 0.7595, 0.5234, 0.4709], ["N", "1a", 0.0152, 0.5399, 0.2708], ["N", "1a", 0.2422, 0.4559, 0.5083], ["N", "1a", 0.2614, 0.2543, 0.7178], ["N", "1a", 0.2722, 0.2238, 0.2147], ["N", "1a", 0.2792, 0.5072, 0.0386], ["N", "1a", 0.4709, 0.7168, 0.4452], ["N", "1a", 0.4878, 0.2491, 0.0245], ["N", "1a", 0.5374, 0.2593, 0.5338], ["N", "1a", 0.5427, 0.0201, 0.7604], ["N", "1a", 0.7314, 0.4842, 0.9493], ["N", "1a", 0.7317, 0.7476, 0.7637], ["N", "1a", 0.7742, 0.2159, 0.2572], ["N", "1a", 0.7764, 0.0304, 0.5217], ["N", "1a", 0.954, 0.2124, 0.9752], ["N", "1a", 0.9657, 0.9928, 0.2287], ["N", "1a", 0.9894, 0.4497, 0.721]], "relaxed_in": "r²SCAN", "starting_structure": "a calculated one from the Materials Project"}, "ground_state": {"method": "r²SCAN", "program": "our DFT code", "energy_above_hull_meV_per_atom": 2, "magnetic_order": "none"}, "run_times": {"this_property": ["Our DFT code, r²SCAN single point with Bader charges (40 atoms, 96 k-points): 2.1 min on 16 vCPUs (AMD EPYC)."]}}